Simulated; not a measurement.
{"material": "W(110) on Li-ended LiAlO₂(101) (γ-LiAlO₂ structure)", "family": "metal films on oxides and halides", "design": {"metal": "W(110)", "substrate": "LiAlO2(101):Li"}, "interface": "W(110) on Li-ended LiAlO₂(101) (γ-LiAlO₂ structure)", "metal_structure": "bcc", "model": "A clean film on a clean face, at 0 K. It is strained to a common cell with at least six of its atoms to a layer, and never to a smaller one or a multiple of that, even where the two lattices match, so it usually meets the face at many different sites. The work of adhesion is the work to part them, or twice the metal's surface energy if that is less. The contact angle follows from it by the Young–Dupré equation.", "method": "r²SCAN+rVV10 with PAW at 450 eV, in the DFT code. The learned potential PET-MAD searched for the face's reconstruction and the film's placing, and DFT relaxed the lowest that it found, with the ceramic's lower half held and the film's outer layers rigid. There is no dipole correction. Each material's crystal and surface energy, and an insulator's band edges, were calculated once beforehand, and aren't among this design's timed runs.", "check_against_measurements": {"summary": "The work of adhesion was compared with published wetting, mostly read at second hand (Harding 1970, Ogino 1973, Li 1992, Gladkikh 2015, and others). Nearly all is of liquid drops, whose works were divided by 0.78, the median ratio of the liquids' measured tensions to the calculated surface energies. On 46 pairs, changes were 0.73 J/m² off, against 0.84 for predicting none, but changes of substrate alone were no better than predicting none, and Fe, Co and Ni on silica came out about 1 J/m² too low. So the least change is supported only for a change of metal. A single contact angle, fitted to all pairs, does better, at 0.60. Pairs that reacted in the laboratory were left out, though some are allowed here, such as Ti on MgO. The angle was not scored, and the height and the barrier are unchecked. Three pairs that were found later, on Y₂O₃ and BaTiO₃, were missed by 0.4 to 0.6 J/m², and leave those figures nearly as they are. Only 16 of the listed crystals were compared, so the rest are unchecked, as are films of Sb, Bi and compounds.", "properties": {"work of adhesion": {"bar": "missed, with an error in a change of 0.73 J/m² where at most 0.45 was allowed, and 73% of signs right where 80% were needed", "least_change_taken_as_resolved": "0.8 J/m²"}}, "failed": {"a work of adhesion's change between two substrates": "an error in a change of 0.68 J/m², against a bar of 0.45 and 0.60 for predicting no change"}}, "warnings": ["This face's ending names its highest atoms, or an ionic crystal's highest cation, which needn't make up its whole outer plane."], "work_of_adhesion_J_per_m2": 1.15, "work_to_part_J_per_m2": 1.15, "work_to_part_before_sides_relax_J_per_m2": 2.07, "work_to_part_by_PET_MAD_J_per_m2": 0.69, "given_back_as_sides_relax_J_per_m2": {"film": 0.28, "ceramic": 0.64}, "contact_angle_degrees": 135, "metal_surface_energy_J_per_m2": 3.91, "ceramic_surface_energy_mean_of_both_faces_J_per_m2": 1.73, "first_layer_above_highest_ceramic_atom_angstrom": 1.89, "first_layer_to_nearest_ceramic_atom": {"W–O": {"least_angstrom": 2.17, "mean_angstrom": 2.89, "film_atoms": 6, "film_atoms_near_the_least": 3, "near_means_within_angstrom": 0.35}, "W–Al": {"least_angstrom": 3.43, "mean_angstrom": 4.01, "film_atoms": 6, "film_atoms_near_the_least": 1, "near_means_within_angstrom": 0.35}, "W–Li": {"least_angstrom": 2.61, "mean_angstrom": 2.82, "film_atoms": 6, "film_atoms_near_the_least": 5, "near_means_within_angstrom": 0.35}}, "in_the_top_angstrom_of_a_cell_of_the_bare_face": "2 Li and 2 O", "area_angstrom2": 41.6, "film_principal_strains": [0.0436, -0.0608], "angle_as_laid_between_film_shortest_in_plane_bond_and_face_shortest_repeat_degrees": 0.0, "k_mesh": [5, 3, 1], "electron_barrier_with_HSE06_edges_eV": 1.62, "ceramic_HSE06_gap_on_its_mesh_eV": 6.59, "barrier_range_over_the_middle_atoms_eV": 0.38, "barrier_definition": "The bulk's HSE06 conduction edge, lined up on the electrostatic potential at the slab's middle atoms, less the slab's r²SCAN+rVV10 Fermi level. The range is the span of those atoms' line-ups. That span is between single sites of a thin, relaxed slab, and isn't the mean's error. In 173 test designs the innermost atoms alone moved the mean by at most about 0.25 eV.", "bulk_HSE06_and_r2SCAN_edges_seconds_on_16_CPUs": 29, "crystals": ["LiAlO₂ is indexed in P41212, with a = 5.143 Å, c = 6.233 Å, as DFT relaxed it. It started from the Crystallography Open Database's entry 4002659, which PET-MAD relaxed first."], "structure_relaxed_by_PET_MAD": {"cell_angstrom": [[0.0, 5.143, 0.0], [-8.081, 0.0, 0.0], [0.0, 0.0, 31.066]], "elements": ["O", "Al", "O", "O", "Al", "Al", "O", "O", "Al", "O", "Li", "O", "Li", "Li", "O", "Li", "O", "Al", "O", "O", "Al", "Al", "O", "O", "Al", "O", "Li", "O", "Li", "Li", "O", "Li", "O", "Al", "O", "O", "Al", "Al", "O", "O", "Al", "O", "Li", "O", "Li", "Li", "O", "Li", "W", "W", "W", "W", "W", "W", "W", "W", "W", "W", "W", "W", "W", "W", "W", "W", "W", "W", "W", "W", "W", "W", "W", "W"], "positions_angstrom": [[-4.962, 1.299, 5.5], [-6.441, 0.74, 6.029], [-7.016, 4.312, 5.919], [-2.26, 0.896, 6.5], [-2.227, 4.379, 6.811], [-3.824, 1.706, 6.714], [-3.62, 3.436, 6.876], [-7.287, 1.692, 7.191], [-7.358, 3.442, 7.348], [-0.974, 3.696, 7.739], [-1.046, 1.598, 7.747], [-4.386, 1.087, 8.312], [-4.598, 4.178, 8.351], [-6.155, 1.641, 8.861], [-6.369, 3.68, 8.8], [-1.721, 3.531, 9.482], [-1.756, 1.491, 9.534], [-3.392, 0.911, 9.764], [-3.394, 4.293, 9.971], [-7.113, 0.866, 10.343], [-6.919, 4.253, 10.374], [-0.527, 1.671, 10.778], [-0.321, 3.424, 10.824], [-4.084, 1.718, 11.161], [-4.077, 3.472, 11.372], [-5.708, 4.068, 11.675], [-5.738, 0.98, 11.822], [-1.051, 1.084, 12.36], [-1.216, 4.182, 12.367], [-2.863, 1.607, 12.768], [-3.028, 3.63, 12.779], [-6.504, 3.584, 13.399], [-6.481, 1.524, 13.566], [-0.047, 0.944, 13.793], [-0.067, 4.344, 14.128], [-3.779, 0.866, 14.286], [-3.579, 4.26, 14.294], [-5.216, 1.696, 14.792], [-5.057, 3.473, 14.912], [-0.672, 1.772, 15.22], [-0.848, 3.515, 15.52], [-2.466, 4.153, 15.629], [-2.179, 0.912, 16.053], [-5.693, 1.148, 16.403], [-4.396, 4.707, 16.541], [-6.341, 3.125, 16.573], [-8.01, 4.009, 16.956], [-7.494, 0.702, 16.416], [-2.838, 4.514, 18.926], [-2.829, 7.074, 18.898], [-5.523, 6.267, 18.547], [-8.216, 5.363, 18.872], [-5.439, 3.679, 19.04], [-8.272, 7.913, 18.8], [-1.475, 3.647, 21.072], [-1.477, 6.226, 21.083], [-4.165, 5.369, 21.087], [-6.879, 4.529, 21.067], [-4.184, 7.916, 21.097], [-6.88, 7.08, 21.048], [-2.828, 4.506, 23.33], [-2.828, 7.077, 23.33], [-5.522, 6.22, 23.33], [-8.215, 5.363, 23.33], [-5.522, 3.648, 23.33], [-8.215, 7.934, 23.33], [-1.481, 3.648, 25.566], [-1.481, 6.22, 25.566], [-4.175, 5.363, 25.566], [-6.869, 4.506, 25.566], [-4.175, 7.934, 25.566], [-6.869, 7.077, 25.566]]}, "structure_relaxed_by_DFT": {"cell_angstrom": [[0.0, 5.143, 0.0], [-8.081, 0.0, 0.0], [0.0, 0.0, 31.066]], "elements": ["O", "Al", "O", "O", "Al", "Al", "O", "O", "Al", "O", "Li", "O", "Li", "Li", "O", "Li", "O", "Al", "O", "O", "Al", "Al", "O", "O", "Al", "O", "Li", "O", "Li", "Li", "O", "Li", "O", "Al", "O", "O", "Al", "Al", "O", "O", "Al", "O", "Li", "O", "Li", "Li", "O", "Li", "W", "W", "W", "W", "W", "W", "W", "W", "W", "W", "W", "W", "W", "W", "W", "W", "W", "W", "W", "W", "W", "W", "W", "W"], "positions_angstrom": [[-4.962, 1.299, 5.5], [-6.441, 0.74, 6.029], [-7.016, 4.312, 5.919], [-2.26, 0.896, 6.5], [-2.227, 4.379, 6.811], [-3.824, 1.706, 6.714], [-3.62, 3.436, 6.876], [-7.287, 1.692, 7.191], [-7.358, 3.442, 7.348], [-0.974, 3.696, 7.739], [-1.046, 1.598, 7.747], [-4.386, 1.087, 8.312], [-4.598, 4.178, 8.351], [-6.155, 1.641, 8.861], [-6.369, 3.68, 8.8], [-1.721, 3.531, 9.482], [-1.756, 1.491, 9.534], [-3.392, 0.911, 9.764], [-3.394, 4.293, 9.971], [-7.113, 0.866, 10.343], [-6.919, 4.253, 10.374], [-0.527, 1.671, 10.778], [-0.321, 3.424, 10.824], [-4.084, 1.718, 11.161], [-4.077, 3.472, 11.372], [-5.706, 4.07, 11.664], [-5.73, 0.975, 11.842], [-1.066, 1.083, 12.347], [-1.214, 4.182, 12.38], [-2.861, 1.618, 12.771], [-3.021, 3.632, 12.765], [-6.513, 3.582, 13.406], [-6.502, 1.527, 13.547], [-0.065, 0.952, 13.788], [-0.088, 4.349, 14.108], [-3.8, 0.874, 14.241], [-3.597, 4.268, 14.271], [-5.23, 1.693, 14.778], [-5.077, 3.473, 14.864], [-0.696, 1.785, 15.207], [-0.869, 3.528, 15.505], [-2.488, 4.158, 15.607], [-2.235, 0.942, 16.029], [-5.702, 1.134, 16.375], [-4.426, 4.663, 16.516], [-6.37, 3.13, 16.562], [-8.031, 4.015, 16.938], [-7.52, 0.716, 16.395], [-2.838, 4.518, 18.877], [-2.842, 7.09, 18.898], [-5.511, 6.234, 18.536], [-8.206, 5.378, 18.861], [-5.419, 3.635, 18.998], [-8.26, 7.923, 18.784], [-1.456, 3.647, 21.056], [-1.461, 6.224, 21.056], [-4.15, 5.364, 21.068], [-6.859, 4.514, 21.043], [-4.164, 7.916, 21.078], [-6.861, 7.068, 21.026], [-2.815, 4.504, 23.31], [-2.815, 7.075, 23.31], [-5.508, 6.218, 23.31], [-8.202, 5.361, 23.31], [-5.508, 3.647, 23.31], [-8.202, 7.932, 23.31], [-1.468, 3.647, 25.545], [-1.468, 6.218, 25.545], [-4.161, 5.361, 25.545], [-6.855, 4.504, 25.545], [-4.161, 7.932, 25.545], [-6.855, 7.075, 25.545]]}, "run_times": ["search of a film's placings with PET-MAD (72 atoms): 45 s on 16 vCPUs (AMD EPYC).", "r²SCAN+rVV10 relaxation of a slab, 5 runs (24 to 72 atoms): 47 to 275 s each on 16 vCPUs (AMD EPYC, Intel Xeon).", "r²SCAN+rVV10 levels of a slab (72 atoms): 33 s on 16 vCPUs (AMD EPYC)."]}